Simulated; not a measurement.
{"formula": "CaPt2In7", "space_group": "I4/mmm", "property": "relaxed structure and formation energy", "method": {"name": "r²SCAN", "program": "our DFT code", "known_error": "On alloys and other crystals with few anions or none in our tests, it missed measured formation enthalpies by 0.05 eV per atom and volumes by 1.5% on average. Its competing phases and elements may have used any of our builds. Put on one zero, their energies agreed within 0.13 meV per atom in nine of ten, but about one magnetic run in fifty ended in another state."}, "notes": ["A learned potential took the relaxation's first steps, and DFT finished it. No distortion of lower symmetry was looked for, except any that an order of spins or orbitals brings, so the crystal may be unstable against one.", "The values with spin–orbit coupling rest on a further run, with no atom moved. All the others leave it out. In our tests on six compounds, our DFT code and VASP differed by 0.01 eV per atom on average in the coupling's effect on the formation energy.", "The hull is built from a list of measured and predicted phases of these elements, in the same method. Most of those were relaxed by a learned potential and then loosely by DFT, which in a few left the potential's cell as it was.", "In our tests the cohesive energies of 22 transition metals missed by 0.4 eV per atom on average, and a compound carries its elements' errors in proportion.", "The states at the Fermi level are averaged over about 0.1 eV.", "A label such as In1 counts that element's sites, in the structure's order.", "The formation energy is relative to fcc Ca, fcc Pt and tetragonal In.", "Our list of phases has no other structure of this formula, so none was compared."], "structure": {"cell": {"a": 4.54, "c": 23.004}, "sites": [["Ca", "2a", 0, 0, 0], ["Pt", "4e", 0, 0, 0.3184], ["In", "2b", 0, 0, 0.5], ["In", "4d", 0, 0.5, 0.25], ["In", "8g", 0, 0.5, 0.11]], "relaxed_in": "r²SCAN", "before_relaxation": {"source": "a calculated one from the Alexandria database", "space_group": "I4/mmm", "cell": {"a": 4.576, "c": 23.337}, "sites": [["Ca", "2a", 0, 0, 0], ["Pt", "4e", 0, 0, 0.3186], ["In", "2b", 0, 0, 0.5], ["In", "4d", 0, 0.5, 0.25], ["In", "8g", 0, 0.5, 0.11]]}}, "values": {"formation_energy_eV_per_atom": -0.478, "energy_above_hull_meV_per_atom": 67, "cohesive_energy_eV_per_atom": 3.5, "band_gap_eV": 0.0, "states_at_fermi_level_per_eV_per_atom": 0.46, "unenhanced_sommerfeld_coefficient_mJ_per_K2_per_mol_of_atoms": 1.09, "density_g_per_cm3": 8.64, "volume_Å3_per_atom": 23.71, "magnetic_order": "none", "formation_energy_with_spin_orbit_eV_per_atom": -0.468, "band_gap_with_spin_orbit_eV": 0.0, "states_at_fermi_level_with_spin_orbit_per_eV_per_atom": 0.46, "dimensions_of_bonding": 3, "is_polar": false, "nearest_neighbours_Å": {"Pt–In": 2.76, "Ca–In": 3.21}, "neighbours": {"Ca": "12 In (4 at 3.21 and 8 at 3.40 Å) [cuboctahedron]", "Pt": "8 In (4 at 2.76 and 4 at 2.80 Å) [cube]", "In1": "4 Ca at 3.21 Å and 8 In at 3.40 Å [cuboctahedron]", "In2": "4 Pt at 2.76 Å and 6 In (4 at 3.21 and 2 at 3.22 Å)", "In3": "2 Pt at 2.80 Å (108° apart), 7 In (4 at 3.21, 1 at 3.22 and 2 at 3.40 Å) and 2 Ca at 3.40 Å"}, "lowest_mixture_of_other_formulas": [{"formula": "PtIn2", "space_group": "Fm-3m", "share_of_atoms": 0.45, "formation_energy_eV_per_atom": -0.608, "structure_is_from": "the Materials Project"}, {"formula": "CaIn2", "space_group": "P6_3/mmc", "share_of_atoms": 0.3, "formation_energy_eV_per_atom": -0.594, "structure_is_from": "the Materials Project"}, {"formula": "PtIn4", "space_group": "R-3m", "share_of_atoms": 0.25, "formation_energy_eV_per_atom": -0.373, "structure_is_from": "our own calculations"}], "energy_above_that_mixture_meV_per_atom": 67}, "notes_on_the_results": {"notes": ["No moments survive from a start with parallel spins."]}, "run_times": {"relaxation_and_ground_state": ["The learned potential PET-MAD, first guess at the structure, which DFT may not use (10 atoms): 14 s on 4 vCPUs (AMD EPYC).", "Our DFT code, r²SCAN single point, 4 runs (10 atoms): from 10 s (128 k-points, light settings) to 26 s (512 k-points) on 4 vCPUs (Intel Xeon), summing to 65 s.", "Our DFT code, r²SCAN relaxation, 2 runs (10 atoms): 17 s (512 k-points, 4 steps) and 24 s (243 k-points, 5 steps) on 16 vCPUs (Intel Xeon).", "Our DFT code, r²SCAN single point with band energies (10 atoms, 243 k-points, bands at 87 k-points): 16 s on 16 vCPUs (Intel Xeon).", "Our DFT code, r²SCAN single point with density of states (10 atoms, 147 k-points, 1,176-point k-mesh for the density of states): 11 s on 16 vCPUs (Intel Xeon).", "Our DFT code, r²SCAN+SOC single point with density of states (10 atoms, 147 k-points, 1,176-point k-mesh for the density of states): 41 s on 16 vCPUs (Intel Xeon).", "Together these used 34 vCPU-minutes."]}}